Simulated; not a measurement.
{"formula": "C16H18Cl2N4", "space_group": "P-1", "property": "refractive index and optical absorption", "method": {"name": "r²SCAN+rVV10 by independent particles, moved to HSE06's gap, without excitons, local fields, phonons or spin–orbit coupling", "program": "dft", "known_error": "In our tests on three crystals of molecules or rare-gas atoms the refractive index was 6 to 9% too high, partly because their relaxed cells are denser than the measured ones."}, "notes": ["Local fields, which are strong in a molecule or a molecular ion, would lower the index most along its bonds, and can halve the birefringence.", "The onsets rest on HSE06's gap, which is too narrow in such crystals, and leave out excitons, which lower a real edge and so take back much of that error, or reverse it. In our two tests, that gap lay 0.3 and 0.4 eV above the measured edge of absorption.", "Coordinates of k are in the reciprocal axes of the conventional cell.", "The remaining notes are on the crystal's structure and ground state.", "In a crystal of molecules, the gap in r²SCAN+rVV10 was typically 35 to 45% narrower than by G₀W₀ in our tests."], "structure": {"cell": {"a": 5.711, "b": 6.075, "c": 11.958, "alpha": 78.42, "beta": 85.33, "gamma": 68.93}, "sites": [["C", "2i", 0.0184, 0.2127, 0.1856], ["C", "2i", 0.2046, 0.7987, 0.9757], ["C", "2i", 0.2229, 0.9575, 0.0547], ["C", "2i", 0.2133, 0.6626, 0.7509], ["C", "2i", 0.2603, 0.43, 0.7349], ["C", "2i", 0.3849, 0.7718, 0.7033], ["C", "2i", 0.3819, 0.5851, 0.3655], ["C", "2i", 0.4077, 0.3529, 0.3563], ["H", "2i", 0.1575, 0.6459, 0.026], ["H", "2i", 0.091, 0.3499, 0.1364], ["H", "2i", 0.1649, 0.0954, 0.2465], ["H", "2i", 0.1342, 0.3346, 0.7708], ["H", "2i", 0.364, 0.8537, 0.1197], ["H", "2i", 0.2845, 0.1011, 0.0041], ["H", "2i", 0.2717, 0.2736, 0.3951], ["H", "2i", 0.3869, 0.7251, 0.9345], ["H", "2i", 0.3587, 0.9533, 0.7121], ["N", "2i", 0.0162, 0.9364, 0.8887], ["N", "2i", 0.4595, 0.3069, 0.6774], ["Cl", "2i", 0.1205, 0.7531, 0.4368]], "relaxed_in": "r²SCAN+rVV10", "starting_structure": "a measured one from the Crystallography Open Database"}, "values": {"refractive_index_at_long_wavelengths": 1.74, "electronic_permittivity": 3.02, "refractive_index_at_589_nm": 1.77, "refractive_index_at_589_nm_by_polarisation": {"at 34° from c": 1.57, "at 16° from b": 1.81, "at 49° from a": 1.92}, "birefringence_at_long_wavelengths": 0.321, "birefringence_at_589_nm": 0.354, "abbe_number": 31, "onset_of_direct_absorption_at_1_per_μm_eV": 4.45, "onset_above_band_gap_eV": 0.25, "onset_of_direct_absorption_at_10_per_μm_eV": 5.22, "direct_absorption_at_589_nm_per_μm": 0, "efficiency_of_an_ideal_solar_cell_0.5_μm_thick_by_direct_absorption_percent": 0.0}, "ground_state": {"method": "r²SCAN+rVV10", "program": "dft", "energy_above_hull_meV_per_atom": 263, "magnetic_order": "none"}, "notes_on_the_results": {"notes": ["Every transition is moved up by 1.08 eV, which makes the least direct gap 4.36 eV, as in HSE06. The band gap in HSE06 is 4.20 eV, and without phonons nothing is absorbed between the two.", "The transition across r²SCAN+rVV10's least direct gap, at the zone-boundary point k = (0.5, 0, 0.5), is forbidden or nearly so: its Kane energy 2|p|²/m is under 0.01 eV. The first transition at that point whose mean Kane energy is 1 eV or more lies 0.81 eV higher.", "Some polarisation reaches 1 per μm at 4.39 eV, and at 5.38 eV all of them do, a spread of 1.00 eV. The first polarisation lies at 38° from a and the last at 24° from c, 71° apart. In between, the strongest absorption falls back to 1.1 per μm, at 4.74 eV.", "Up to 11 eV, the mean ε₂, smoothed by 0.1 eV, has peaks of 2.8 at 5.5 eV, 3.3 at 6.2 eV and 2.7 at 7.1 eV.", "The remaining notes are on the crystal's structure and ground state.", "Its volume ends 8% smaller than in the measured structure from which it began. The calculation leaves out thermal and zero-point expansion."]}, "run_times": {"this_property": ["HSE06 single point with band energies (40 atoms, 18 k-points, bands at 7 k-points): 19 s on 16 vCPUs (AMD EPYC).", "r²SCAN+rVV10 single point with independent-particle optics (40 atoms, 50 k-points, 152 bands, k·p interpolation between the k-points): 23 s on 16 vCPUs (Intel Xeon).", "r²SCAN+rVV10 single point with independent-particle optics (40 atoms, 50 k-points, 1 k-point for the optics, 56 empty bands): 15 s on 16 vCPUs (AMD EPYC).", "Together these used 15 vCPU-minutes."]}}